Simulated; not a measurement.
{"film": "amorphous In–Ga–Zn oxide (In:Ga:Zn = 1:4:1)", "defect": "an oxygen vacancy", "method": "Plane-wave PAW DFT in VASP 6.6.1, with the potentials In_d, Ga_d_GW, Zn, O and H, at 450 eV, in a periodic amorphous cell of about 72 metal atoms, made self-consistent at the one k-point (¼, ¼, ¼). Each run begins with a rough one in PBEsol, which in a charged cell gives a BRMIX warning, as it starts from neutral atoms. Every run is a single point at a structure that r²SCAN relaxed in our DFT code, in a cell that a learned potential had quenched. A defect's structure is a minimum from a search about one site. It needn't be the lowest there, nor its charge the stable one. The cell has one defect for about 100 O, and a uniform background cancels any charge. Its O are matched to the perfect film's by the least movement, which also names any vacant site, and a distance from the defect is from the nearest of that site and its H. r²SCAN and LAK are meta-GGAs, and HSE06 is a screened hybrid. A quadrupole coupling, as NMR sees it, is C_Q = eQV_zz/h, where V_zz is the largest principal value in size of the electric field gradient at the nucleus, with the atoms at rest and no spin. η is that tensor's asymmetry, from 0 to 1, and near 1 the sign of C_Q means little. Q is 2.85783 for ²H, −25.58 for ¹⁷O, 772 for ¹¹⁵In, 107 for ⁷¹Ga and 122 for ⁶⁷Zn, in mb (Pyykkö, Mol. Phys. 116, 1328, 2018), the last good to 8%. The cores are frozen, so their polarisation is left out. The atoms described are any H, any hydroxyl's O, the nearest metal to any H on metal and, where electrons are trapped, the nearby metal or pair of metals whose spheres gain most s electrons in r²SCAN. Beside an H, those must also match the metals that hold the electrons in our DFT code. If that leaves no O or no metal, the most changed one is added, which is that within 4 Å whose 1s level the defect moves most, up or down. In, Ga and Zn count as bonded to O within 2.65, 2.35 and 2.5 Å, and to H within 2.45, 2.2 and 2.25, and H to O within 1.3.", "film's_making": "The film is modelled by 8 cubic, periodic and stoichiometric cells of 174 atoms, with no surface and no hydrogen of their own. A learned potential cooled each from a melt, at 10 K/ps from 1,900 to 700 K, at no pressure. r²SCAN relaxed the cells to zero pressure, though a cube keeps a shear stress of about 1 GPa, and aged them: it put a vacancy (neutral, and +2) or a proton at each O, or a hydride beside each metal atom, relaxed, undid that and relaxed again, and kept any form that was over 0.04 eV lower with no O–O or metal–metal bond. A wider search can still find lower ones. A sputtered or ALD film isn't made so, and its structure may differ.", "known_errors": "Against PySCF's r²SCAN with all electrons in 11 small molecules, the gradients at In, Ga and Zn were on average 10 to 12% too small with the usual potentials, and 2 to 4% with semicore ones, which free the next s and p shells. With either they were about 4% too small at O, and 3% too large at H. In four cells of amorphous InGaZnO₄, semicore potentials raised In's by 10%, Ga's by 9% and Zn's by 4%. No value here is corrected for that. In five defects' cells with the usual potentials, a cutoff of 600 eV or four k-points moved an element's in r²SCAN by under 1% on average. No larger cell was tried, and no second code has repeated a film.", "lab_check": "Against seven measured couplings of Zn, Ga and O in crystalline oxides and hydroxides, r²SCAN's median miss was 20%, which misses our bar of 15%, LAK's 20% and HSE06's 18%. r²SCAN's were 20 to 26% too small at three Ga, 43% at the one Zn, and up to 17% too large at three O. With semicore potentials, which we tried afterwards, its median miss was 18%. We found none at In or H, or in a film.", "series": "Quadrupole couplings: oxygen vacancies in amorphous In–Ga–Zn oxide (In:Ga:Zn = 1:4:1)", "cell": {"name": "cell 8, site 91", "atoms_with_no_defect": "In12 Ga48 Zn12 O102", "side_Å": 12.8, "film's_density_g/cm³": 5.53}, "charge": "0", "metals_about_the_vacant_site_in_the_perfect_film": "InGaZn", "atoms_within_4_Å_of_the_defect_or_described_below,_by_their_numbers_in_this_cell,_xyz_in_Å": "the vacant site: 0.00 0.00 0.00; Ga 19: -1.09 0.86 -0.62; In 0: 1.17 0.68 0.79; Zn 63: 0.00 -1.58 -1.54; O 87: -0.47 0.14 -2.41; O 74: 1.57 -2.43 -0.51; O 101: -2.84 0.28 -0.85; O 145: 0.59 0.48 2.90; O 150: -1.49 2.69 -0.29; O 158: -1.64 -2.49 -0.83; O 159: 2.18 1.29 -1.83; O 140: 2.93 -0.36 1.19; O 147: 1.63 2.74 0.25; O 129: -2.46 0.92 1.89; O 134: -1.79 -1.41 2.38; Ga 57: -1.21 0.22 3.09; Ga 55: 0.67 1.41 -3.22; Ga 56: -3.21 -1.48 -1.24; Ga 15: 3.32 -1.72 0.02; Ga 21: -2.79 2.60 1.15; O 157: -0.07 2.99 -2.65", "nuclei": [{"nucleus": "¹⁷O of atom 159", "is": "the most changed O within 4 Å", "neighbours_(and_how_many_O_each_metal_has)": "Ga at 1.84 Å (4 O), Ga at 1.95 Å (5 O), Ga at 2.06 Å (5 O)", "from_the_defect_Å": 3.13, "in_the_perfect_film": "Ga at 1.81 Å (4 O), Ga at 1.86 Å (5 O), In at 2.38 Å (6 O)", "moved_from_there_Å": 0.7, "in_the_perfect_film_in_r²SCAN": {"C_Q_MHz": 4.26, "η": 0.86}, "C_Q_MHz": {"r²SCAN": 4.43, "LAK": 4.27, "HSE06": 4.54}, "η": {"r²SCAN": 0.29, "LAK": 0.26, "HSE06": 0.32}}, {"nucleus": "¹¹⁵In of atom 0", "is": "a metal with a share of the trapped electrons", "neighbours": "O at 2.08, 2.17 and 2.19 Å; nearest metal Ga at 2.67 Å", "from_the_defect_Å": 1.57, "in_the_perfect_film": "O at 2.08, 2.08, 2.14, 2.23, 2.38 and 2.39 Å; nearest metal Zn at 3.24 Å", "moved_from_there_Å": 0.53, "s_electrons_gained_in_r²SCAN": 0.16, "in_the_perfect_film_in_r²SCAN": {"C_Q_MHz": -182, "η": 0.99}, "C_Q_MHz": {"r²SCAN": -337, "LAK": -343, "HSE06": -360}, "η": {"r²SCAN": 0.48, "LAK": 0.47, "HSE06": 0.46}}, {"nucleus": "⁷¹Ga of atom 19", "is": "a metal with a share of the trapped electrons", "neighbours": "O at 1.85, 1.91 and 2.02 Å; nearest metal In at 2.67 Å", "from_the_defect_Å": 1.52, "in_the_perfect_film": "O at 1.82, 1.85, 1.87 and 1.94 Å; nearest metal Zn at 2.77 Å", "moved_from_there_Å": 0.37, "s_electrons_gained_in_r²SCAN": 0.08, "in_the_perfect_film_in_r²SCAN": {"C_Q_MHz": 21.4, "η": 0.6}, "C_Q_MHz": {"r²SCAN": 28.2, "LAK": 28.8, "HSE06": 28.8}, "η": {"r²SCAN": 0.77, "LAK": 0.83, "HSE06": 0.77}}], "other_atoms_within_4_Å": {"columns": "the atom (and its neighbours), its distance from the defect in Å, C_Q in MHz in the perfect film in r²SCAN, the same here in r²SCAN, LAK and HSE06, and η here in r²SCAN", "rows": ["Zn 63 (4 O, was 5 O) 2.20 -28.6 -9.7 -9.9 -10.1 0.60", "O 87 (Ga3Zn) 2.46 2.73 -2.44 -2.29 -2.52 0.98", "O 74 (InGa2Zn) 2.93 3.83 3.60 3.41 3.74 0.69", "O 101 (InGa2) 2.98 5.21 5.38 5.12 5.55 0.47", "O 145 (InGa2) 2.99 5.60 5.42 5.03 5.64 0.27", "O 150 (Ga3) 3.09 5.85 5.46 5.18 5.66 0.25", "O 158 (Ga2Zn) 3.10 6.03 6.16 5.85 6.25 0.41", "O 140 (InGaZn) 3.18 5.65 6.00 5.52 6.25 0.11", "O 147 (InGa2, was InGa3) 3.19 1.82 3.57 3.40 3.70 0.42", "O 129 (Ga3) 3.24 6.08 5.57 5.30 5.72 0.17", "O 134 (Ga3) 3.29 4.83 4.37 4.10 4.50 0.51", "Ga 57 (4 O) 3.32 16.6 19.3 19.3 20.2 0.05", "Ga 55 (5 O, was 4 O) 3.58 -22.5 -22.5 -22.6 -23.1 0.49", "Ga 56 (5 O) 3.74 9.1 -9.5 -9.7 -10.0 0.37", "Ga 15 (4 O) 3.74 13.0 15.9 15.8 16.4 0.44", "Ga 21 (4 O) 3.99 -12.9 -14.7 -14.7 -15.2 0.53", "O 157 (Ga2Zn) 4.00 4.91 4.39 4.17 4.52 0.89"]}, "run_times": ["r²SCAN ground state, with core levels and field gradients, in VASP, 2 runs (173 to 174 atoms): 550 to 799 s each on 16 vCPUs (AMD EPYC, Intel Xeon).", "LAK ground state, with core levels and field gradients, in VASP (173 atoms): 978 s on 16 vCPUs (AMD EPYC).", "HSE06 ground state, with core levels and field gradients, in VASP (173 atoms): 2,643 s on 16 vCPUs (Intel Xeon)."]}